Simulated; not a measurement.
{"formula": "Au2Si", "space_group": "Pna2_1", "property": "Bader charges", "method": {"name": "r²SCAN, with Bader's analysis of the density", "program": "our DFT code", "known_error": "In our tests on over 100 crystals, our DFT code's and VASP's mean charges of an element differed by 0.01 e in the median, and by about 0.3 e at most, in perchlorates, where our DFT code's match a calculation with all the electrons."}, "notes": ["A Bader charge is not an oxidation state: in a salt it's usually smaller, and in an alloy it also counts how the atoms share the space.", "Our own script averages the atoms' charges, and gives any maximum of the density on a bond between two like atoms of a non-metal or metalloid to those atoms.", "Electrons between the atoms, as in an electride, count as an atom's unless the density has a maximum there.", "The values leave out spin–orbit coupling."], "structure": {"cell": {"a": 8.32, "b": 5.935, "c": 4.468}, "sites": [["Au", "4a", 0.0953, 0.0893, 0], ["Au", "4a", 0.1026, 0.5474, 0.2276], ["Si", "4a", 0.1511, 0.7288, 0.7393]], "relaxed_in": "r²SCAN", "starting_structure": "a calculated one from the Open Quantum Materials Database"}, "values": {"mean_charges_e": {"Au": -0.47, "Si": 0.94}, "mean_basin_volumes_Å3": {"Au": 21.3, "Si": 12.5}}, "ground_state": {"method": "r²SCAN", "program": "our DFT code", "energy_above_hull_meV_per_atom": 16, "magnetic_order": "none"}, "run_times": {"this_property": ["Our DFT code, r²SCAN single point with Bader charges (12 atoms, 384 k-points): 2.0 min on 4 vCPUs (Intel Xeon)."]}}